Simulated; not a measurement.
{"what": "The least recoil energy that knocks HfBr₂ off a surface, as in sputtering and in the ion step of plasma atomic layer etching", "surface": "amorphous HfO₂ with 6.7 OH per nm², then modified (OH replaced by Br: 4 in the cell, or 3.3 per nm²)", "kick": "It's given to the group HfBr₂, led by its Hf, with ligands that it shared with its neighbours, along the outward normal. All its atoms get the same velocity, whereas a real collision usually hits one. Of a recoil of the Hf alone, only 53% would be the motion of the group as a whole, so its threshold could be quite different.", "series": "Other records change the material, its ending, the modifier, its coverage, the kicked atoms or the angle.", "method": "Born–Oppenheimer molecular dynamics in plane-wave PAW DFT, with r²SCAN in VASP, a cutoff of 400 eV and no dipole correction. It has Γ alone, Gaussian smearing of 0.08 eV, whose free energy it follows, and the PAW files Br, H, Hf_pv and O.", "search": "The kicked atoms are given one common velocity, and the rest start still, at 0 K. Velocity Verlet moves them on VASP's forces, with no thermostat and a time step that keeps each move under about 0.1 Å. As bonds stretch, the electrons are solved again from spin-polarised starts, and a lower state is taken. A trial near the threshold then goes back to about where that state became the lower. The energy that it still gains is added to the outward motion of the kicked atoms and their ligands. A trial ends once the leading atom has turned back, or has come clear, with whatever it carries, by 2.5 Å more than the covalent radii's sum and at least 4 Å, or by 0.8 Å less once it's over the whole slab and pulled by under 0.2 eV/Å. One that does neither in 1.6 ps or 700 steps, or that nears the slab's next image, counts as not leaving. One that is clear counts as leaving if it has energy to spare. That is its kinetic energy along the normal, less the binding that remains and the numerical drift of the total energy, of which a hot molecule, or one with atoms that weren't kicked, is charged only its rise's share. The binding comes from the slab and the fragment calculated apart, each neutral and as it stands. Kicks are tried until one that takes it off and one that doesn't lie within 6%. That assumes that a stronger kick never does less, which can fail where the atom runs into others or can take them with it. Where that seemed likely, a weaker kick was tried too.", "limits": "This is one site and one direction, and counts only the first flight. What leaves is taken to be neutral, and the electrons stay in their lowest state that was found. Their total spin is free to change, which a real flight may be too quick for, and would then cost more. There are no vibrations, which would spread the threshold, and no spin–orbit coupling, which would lower it for a heavy open-shell atom. It isn't the ion energy at which sputtering begins, since an ion passes on only part of its energy, and that has to be turned outwards.", "check_against_measurements": "Three thresholds in r²SCAN were checked against electron-beam damage. A threshold's largest part is the energy to free an atom, which was checked by 24 elements' cohesive energies, without zero-point or spin–orbit terms. In r²SCAN those are a mean of 0.36 eV (6%) off, and the differences between elements 0.51 eV (25%), of which 94% have the right sign. The three thresholds meet the marks that were set beforehand, and those differences miss theirs, of 20%. Neither check has a surface of this sort, so it's unchecked.", "slab": "Hf₂₈Br₄H₁₀O₅₉, over 119 Å². The slab was cut from a glass that the learned potential PET-MAD-S 1.6 quenched from the melt, and that r²SCAN+rVV10 relaxed to zero stress. Its lower part is held, and carries three split water molecules. That potential placed the water, and annealed the slab, and r²SCAN+rVV10 then chose among several forms. Of the surface before its modification: This is one patch of 1.2 nm² of one glass, whose sites differ from each other and from other patches'. The modified layer is the lowest, in r²SCAN+rVV10 in our DFT code, of those that learned potentials proposed after 5,157 trial structures. A plasma leaves a layer that is less ordered, and often thicker. Its lattice is r²SCAN+rVV10's, from our DFT code. Its free atoms were relaxed in r²SCAN in VASP, to a largest force of 0.03 eV/Å.", "threshold_in_r²SCAN": {"eV": 22.9, "between_eV": [22.28, 23.51], "found": "as the middle of those two kicks, to within 2.7%", "the_Hf_leaves_just_above_it_as": "HfBr₂(OH)₂"}, "the_kicked_atoms": {"about": "In r²SCAN, before the kick. Bonds are judged by distance, up to 1.25 times the covalent radii's sum, but none is counted between a compound's cations, and only one for an H on a non-metal. Bader's charges scatter by about 0.1 e between like atoms.", "kicked_mass_Da": 338.3, "depth_of_the_Hf_under_the_highest_atom_Å": 3.55, "bonds_to_the_rest_Å": {"Hf–O": [1.94, 1.99, 2.08, 2.13, 2.37], "Br–Hf": [2.6, 2.87]}, "bonds_within_the_group_Å": {"Hf–Br": [2.81, 3.1]}, "in_the_way": "Going straight, a kicked Hf would pass 1.88 Å from O 80. They're 2.13 Å apart at rest, and their covalent radii sum to 2.41. That atom is carried off too.", "Bader_charges_e": {"the_kicked_Hf": 2.56, "the_whole_group": 1.24, "mean_of_the_atoms_that_hold_it": {"Hf": 2.56, "O": -1.31}}, "the_slab's_gap_on_these_k_points_eV": 3.97}, "frozen_removal_energy": {"about": "The energy to take the kicked atoms far away with every atom frozen, theirs and the slab's, as single points on the r²SCAN structure. The slab and the free atoms are each neutral, and each the lowest that a few starting spins led to. The other methods start from r²SCAN's electronic states, and only rVV10 has long-range dispersion. Nothing relaxes, so it's more than a desorption energy.", "eV": {"r²SCAN": 20.32, "r²SCAN+rVV10": 20.94, "PBEsol": 20.04, "RPBE": 17.36, "HSE06": 20.25}, "the_methods": "agree that it costs energy", "spread_eV": 3.57, "spread_%_of_r²SCAN's": 17.6, "moments_in_r²SCAN_μB": {"free HfBr₂": 0, "the slab that is left": 2.0}}, "trials_in_r²SCAN": [{"kick_eV": 18.94, "outcome": "the Hf turned back", "after_fs": 340, "steps_calculated": 236, "highest_rise_of_the_group's_centre_Å": 4.08, "drift_of_the_total_energy_%_of_the_kick": 3.4}, {"kick_eV": 22.28, "outcome": "the Hf turned back", "after_fs": 332, "steps_calculated": 228, "highest_rise_of_the_group's_centre_Å": 4.41, "drift_of_the_total_energy_%_of_the_kick": 3.3}, {"kick_eV": 23.51, "outcome": "HfBr₂(OH)₂ leaves", "after_fs": 431, "steps_calculated": 314, "highest_rise_of_the_group's_centre_Å": 6.36, "binding_that_remains_eV": 0.0, "spare_eV": 1.41, "drift_of_the_total_energy_%_of_the_kick": 4.7}, {"kick_eV": 25.35, "outcome": "HfBr₂(OH)₂ leaves", "after_fs": 337, "steps_calculated": 268, "highest_rise_of_the_group's_centre_Å": 6.61, "kinetic_energy_along_the_normal_eV": 3.72, "binding_that_remains_eV": 0.02, "spare_eV": 3.46, "drift_of_the_total_energy_%_of_the_kick": 3.4}, {"kick_eV": 28.75, "outcome": "HfBr₂(OH) leaves", "after_fs": 267, "steps_calculated": 208, "highest_rise_of_the_group's_centre_Å": 6.71, "kinetic_energy_along_the_normal_eV": 6.26, "binding_that_remains_eV": 0.62, "spare_eV": 5.42, "gained_by_changes_of_spin_state_eV": 0.03, "drift_of_the_total_energy_%_of_the_kick": 2.1}], "the_slowest_flight_that_left": {"about": "In r²SCAN, after the kick of 23.51 eV. The rise, the kinetic energy and the pull are along the normal, for the centre of mass of the kicked atoms with any ligands that hung on them, less any that have broken away. Their moment is that within the PAW spheres, which hold only part of it.", "columns": ["fs", "rise_Å", "kinetic_energy_eV", "the_cell's_potential_energy_eV", "pull_back_eV_per_Å", "moment_μB"], "rows": [[14.8, 0.53, 20.63, 2.54, 8.32, 0.0], [29.8, 1.02, 16.53, 5.64, 7.94, 0.0], [47.8, 1.54, 13.01, 8.28, 5.4, 0.0], [65.8, 2.01, 11.05, 9.54, 3.08, 0.0], [86.8, 2.52, 9.79, 9.7, 2.49, 0.0], [109.3, 3.03, 7.98, 10.76, 4.81, 0.0], [134.8, 3.52, 5.15, 12.65, 6.2, 0.0], [167.8, 4.02, 3.33, 13.4, 3.25, 0.0], [210.08, 4.51, 1.8, 15.88, 1.07, 0.0], [263.34, 5.0, 1.37, 15.64, 0.39, 0.0], [326.22, 5.51, 0.96, 13.84, 1.29, 0.0], [391.45, 6.01, 1.02, 15.27, -3.53, 0.0]], "hardest_pull_eV_per_Å": 8.61, "at_a_rise_of_Å": 0.68, "as_HfBr₂(OH)₂_comes_clear": {"angle_from_the_normal_deg": 31, "kinetic_energy_of_its_sideways_motion_eV": 0.58, "kinetic_energy_of_its_rotation_and_vibration_eV": 4.93, "kinetic_energy_of_the_slab_eV": 3.82, "largest_move_of_an_atom_of_the_slab_Å": 3.0}}, "tests_of_the_method": {"The frozen removal energy in r²SCAN on a shifted 2×2 mesh": {"eV": 20.33, "difference_eV": 0.01, "difference_%": 0.0}, "The frozen removal energy in r²SCAN with harder or semicore PAW files at 600 eV": {"eV": 20.14, "difference_eV": -0.19, "difference_%": -0.9}}, "structure": {"about": "In Å, with atoms counted from 0.", "cell": [[11.045, 0.0, 0.0], [-0.301, 10.819, 0.0], [0.0, 0.0, 27.5]], "symbols": ["O", "O", "O", "Hf", "Hf", "O", "O", "O", "Hf", "O", "Hf", "Hf", "O", "O", "O", "O", "O", "Hf", "O", "Hf", "Hf", "O", "O", "O", "O", "O", "O", "Hf", "O", "O", "Hf", "O", "Hf", "Hf", "O", "Hf", "O", "O", "O", "Hf", "O", "H", "H", "O", "H", "H", "O", "H", "H", "O", "Hf", "O", "O", "O", "O", "O", "Hf", "Hf", "O", "O", "Hf", "O", "O", "Hf", "O", "O", "O", "O", "Hf", "O", "Hf", "O", "Hf", "O", "O", "O", "O", "Hf", "O", "Hf", "O", "Hf", "Hf", "O", "O", "O", "Hf", "O", "O", "O", "Hf", "O", "O", "Br", "H", "Br", "H", "H", "Br", "Br", "H"], "positions": [[4.261, 1.958, 4.916], [9.528, 8.735, 4.066], [10.165, 4.413, 4.75], [1.026, 4.792, 4.981], [-0.088, 9.996, 4.558], [4.146, 7.474, 2.655], [6.901, 8.256, 4.61], [1.971, 3.436, 3.627], [3.057, 7.979, 4.209], [5.046, 4.194, 6.951], [2.333, 1.742, 4.914], [5.618, 2.347, 6.356], [9.872, 0.572, 5.287], [7.57, 2.533, 5.751], [1.544, 9.102, 3.87], [0.983, 5.385, 6.872], [2.018, 6.307, 4.3], [8.725, 8.243, 5.782], [9.403, 6.454, 6.39], [8.717, 4.309, 6.109], [5.617, 9.168, 6.042], [10.53, 9.066, 6.431], [4.279, 2.08, 8.061], [5.564, 0.263, 6.567], [1.72, 0.124, 5.932], [3.958, 7.954, 6.117], [6.887, 7.56, 6.973], [8.797, 1.012, 6.78], [7.66, 9.826, 6.836], [9.74, 2.813, 7.216], [-0.152, 6.857, 7.828], [7.726, 4.499, 7.956], [0.732, 10.249, 7.7], [0.517, 3.438, 7.92], [1.548, 3.061, 6.13], [6.206, 5.764, 7.69], [1.466, 8.172, 7.661], [6.846, 1.814, 8.203], [5.192, 9.052, 8.168], [3.387, 7.977, 8.179], [6.962, 5.309, 5.578], [6.879, 6.044, 4.958], [6.892, 8.544, 3.691], [1.034, 0.885, 3.479], [0.503, 1.544, 3.021], [2.618, 3.776, 3.006], [4.565, 9.685, 4.312], [4.377, 10.627, 4.22], [3.936, 6.808, 2.0], [4.172, 6.154, 8.341], [4.037, 3.972, 8.823], [9.363, 8.092, 8.77], [9.969, 0.175, 8.257], [10.3, 5.084, 8.641], [5.811, 4.351, 9.598], [2.815, 10.222, 8.567], [5.182, 0.34, 8.655], [7.335, 8.7, 8.737], [0.982, 1.47, 8.319], [3.822, 2.822, 10.606], [7.429, 3.179, 9.572], [-0.033, 3.14, 10.078], [0.393, 6.923, 9.957], [4.45, 5.192, 12.935], [6.744, 6.862, 9.403], [0.451, 9.846, 9.722], [4.452, 0.218, 10.607], [6.678, 10.441, 9.539], [10.777, 1.059, 9.985], [8.305, 4.693, 10.796], [10.313, 5.108, 10.622], [8.842, 1.749, 10.232], [2.309, 10.162, 10.62], [2.064, 4.06, 9.184], [6.503, 1.882, 11.002], [7.879, 8.633, 10.862], [2.973, 8.164, 10.222], [10.047, 8.543, 10.669], [6.078, 6.182, 12.515], [7.466, 6.542, 11.215], [5.626, 3.448, 12.944], [7.911, 0.233, 11.145], [4.755, 1.78, 11.948], [1.662, 1.163, 10.914], [9.566, 10.462, 11.271], [0.954, 5.056, 11.703], [1.855, 3.232, 11.143], [9.478, 6.791, 11.612], [3.489, 5.373, 11.191], [0.917, 8.597, 11.952], [2.054, 6.746, 11.338], [2.998, 6.833, 13.16], [3.133, 3.209, 12.923], [4.211, 5.198, 15.502], [2.698, 3.002, 13.767], [2.954, 10.695, 13.36], [2.885, 7.233, 14.03], [0.892, 8.918, 12.866], [10.904, 2.543, 13.063], [6.828, 0.083, 13.501], [6.588, 3.528, 12.91]], "held_atoms": [0, 1, 2, 3, 4, 5, 6, 7, 8, 9, 10, 11, 12, 13, 14, 15, 16, 17, 18, 19, 20, 21, 22, 23, 24, 25, 26, 27, 28, 29, 30, 31, 32, 33, 34, 35, 36, 37, 38, 39, 40, 41, 42, 43, 44, 45, 46, 47, 48], "kicked_atoms": [82, 95, 99], "direction_of_the_kick": [0, 0, 1], "moves_of_over_0.2_Å_by_the_end_of_the_trial_at_23.51_eV": {"O 51": [0.14, 0.06, -0.21], "O 52": [0.18, 0.07, -0.14], "O 55": [-0.01, 0.22, -0.09], "O 59": [0.02, 0.46, 1.61], "Hf 60": [0.15, -0.05, -0.13], "Hf 63": [-0.22, 0.04, -0.22], "O 64": [0.29, -0.13, -0.14], "O 67": [0.05, -0.06, -0.2], "O 69": [0.05, -0.24, 0.16], "Hf 72": [0.13, 0.25, -0.15], "O 73": [0.02, -0.2, 0.09], "O 74": [1.11, -2.12, 1.81], "O 75": [0.29, -0.12, -0.23], "O 76": [0.02, 0.21, -0.07], "Hf 77": [0.19, -0.01, -0.21], "O 78": [-0.07, -0.09, -0.35], "Hf 79": [0.17, -0.16, -0.05], "O 80": [1.77, -3.23, 5.0], "Hf 81": [0.17, -0.52, -0.07], "Hf 82": [1.78, -0.51, 7.42], "O 83": [0.03, 0.03, 0.27], "O 84": [0.28, -0.07, -0.24], "Hf 86": [0.14, -0.03, 0.51], "O 87": [0.15, -0.07, -0.12], "O 88": [-0.2, 0.27, -0.22], "O 89": [-0.02, 0.22, 0.02], "Hf 90": [-0.16, 0.18, 0.06], "O 91": [-0.26, -0.14, 0.16], "O 92": [2.52, -2.68, 8.03], "Br 93": [0.72, -0.03, -0.33], "H 94": [2.91, -2.98, 8.0], "Br 95": [1.35, 2.82, 5.07], "H 96": [0.0, -0.23, 0.19], "H 97": [-0.27, 0.11, 0.01], "Br 98": [0.64, 0.36, 0.75], "Br 99": [1.29, 3.35, 5.26], "H 100": [1.05, -4.0, 4.4]}}, "run_times": ["r²SCAN relaxation in VASP (101 atoms): 466 s on 32 vCPUs (AMD EPYC).", "single point in VASP (r²SCAN), 9 runs (94 to 101 atoms): 285 to 2,718 s each on 32 vCPUs (AMD EPYC, Intel Xeon).", "single points of a free atom or molecule in VASP, in several spin states (r²SCAN), 5 runs (3 to 7 atoms): 145 to 568 s each on 16 vCPUs (AMD EPYC, Intel Xeon).", "a leg of a r²SCAN trajectory in VASP, 18 runs (101 atoms): 171 to 6,288 s each on 32 vCPUs (AMD EPYC).", "single points in VASP (r²SCAN, r²SCAN+rVV10, PBEsol, RPBE), 2 runs (98 to 101 atoms): 166 to 1,069 s each on 32 vCPUs (AMD EPYC).", "single points of a free atom or molecule in VASP, in several spin states (r²SCAN, r²SCAN+rVV10, PBEsol, RPBE) (3 atoms): 1,130 s on 16 vCPUs (AMD EPYC).", "r²SCAN single point in VASP, with Bader's charges by critic2 (101 atoms): 121 s on 32 vCPUs (AMD EPYC).", "single points in VASP (r²SCAN, HSE06), 2 runs (98 to 101 atoms): 905 to 2,595 s each on 32 vCPUs (AMD EPYC, Intel Xeon).", "single points of a free atom or molecule in VASP, in several spin states (r²SCAN, HSE06) (3 atoms): 912 s on 16 vCPUs (AMD EPYC)."]}